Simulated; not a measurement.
{"formula": "Y3Ag2", "space_group": "P4/mmm", "property": "Bader charges", "method": {"name": "r²SCAN, with Bader's analysis of the density", "program": "our DFT code", "known_error": "In our tests on over 100 crystals, our DFT code's and VASP's mean charges of an element differed by 0.01 e in the median, and by about 0.3 e at most, in perchlorates, where our DFT code's match a calculation with all the electrons."}, "notes": ["Sites are numbered by element in the order of the structure's list, and are given only where an element's atoms differ by 0.05 e or more.", "A Bader charge is not an oxidation state: in a salt it's usually smaller, and in an alloy it also counts how the atoms share the space.", "Our own script averages the atoms' charges, and gives any maximum of the density on a bond between two like atoms of a non-metal or metalloid to those atoms.", "The remaining notes are on the crystal's structure and ground state.", "r²SCAN can give a metal moments that are too large, or that the real one lacks, and can choose the wrong order."], "caution": "Some of these results are doubtful; see the notes after them.", "values": {"mean_charges_e": null}, "structure": {"cell": {"a": 3.623, "c": 19.75}, "sites": [["Y", "1a", 0, 0, 0], ["Y", "1d", 0.5, 0.5, 0.5], ["Y", "2g", 0, 0, 0.1841], ["Y", "2g", 0, 0, 0.3678], ["Ag", "2h", 0.5, 0.5, 0.0911], ["Ag", "2h", 0.5, 0.5, 0.2776]], "relaxed_in": "r²SCAN", "starting_structure": "a calculated one from the Alexandria database"}, "ground_state": {"method": "r²SCAN", "program": "our DFT code", "energy_above_hull_meV_per_atom": 20, "magnetic_order": "antiferromagnetic"}, "notes_on_the_results": {"notes": ["A run for this analysis departs from the ground state's: a moment differs by 0.60 μB. So one of the two isn't converged, or they are in different states. For that reason its figures, which follow, don't count as the crystal's values.", "Bader charges, in e, as each element's mean: Y +1.17 and Ag −1.65.", "The density has maxima away from the nuclei, whose 0.22 electrons per formula unit belong to no atom.", "Where an element's atoms differ, their charges by site are: Y1 +1.59, Y2 +0.36, Y3 +1.60, Y4 +0.94, Ag1 −1.60 and Ag2 −1.69.", "The atoms' regions have mean volumes, in Å³, of: Y 21.7 and Ag 31.2.", "The remaining notes are on the crystal's structure and ground state.", "Learned potentials relaxed some other structures of this formula and put them higher, and DFT didn't calculate them, so one may still be lower."]}, "run_times": {"this_property": ["Our DFT code, r²SCAN single point with Bader charges, 2 runs (20 atoms, 196 k-points, spin-polarised): 77 s to 2.2 min each on 16 vCPUs (AMD EPYC)."]}}